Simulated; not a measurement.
{"formula": "V2Co", "space_group": "P4_2/mnm", "property": "magnetic ground state among collinear orders", "method": {"name": "r²SCAN", "program": "dft", "known_error": "On metals of V to Ni other than oxides and halides in our tests, it told rightly whether a magnet has a net moment or is an antiferromagnet in 82 of 96, made strong magnets' net moments 14% too large on average, and gave moments to 13 of 22 that have no magnetic order. Its competing phases and elements may have used any of our builds. Put on one zero, their energies agreed within 0.13 meV per atom in nine of ten, but about one magnetic run in fifty ended in another state."}, "notes": ["The moments are spins alone, and a site's is that within a sphere whose radius is about 0.4 of its atom's shortest bond.", "A label such as V1 counts that element's sites, in the structure's order.", "r²SCAN puts the magnetic metals Cr, Fe and Co too low in energy beside many of their compounds, so one that has been made can seem unstable, most of all where that element is among its competing phases.", "Plain r²SCAN's moments in the antiferromagnetic metals that we tested were about right where the measured ones are large, but 1 to 2 μB too high where those are about 2 μB or less. Plain r²SCAN also gives moments, small or large, to many metals that have no magnetic order."], "caution": "Some of these results are doubtful; see the notes after them.", "structure": {"cell": {"a": 8.887, "c": 4.58}, "sites": [["V", "4f", 0.393, 0.393, 0], ["V", "8i", 0.1262, 0.4641, 0], ["V", "8j", 0.1796, 0.1796, 0.2522], ["Co", "2a", 0, 0, 0], ["Co", "8i", 0.0685, 0.7429, 0]], "relaxed_in": "r²SCAN", "starting_structure": "a calculated one from the Open Quantum Materials Database"}, "values": {"magnetic_order": "antiferromagnetic", "kind_of_order_is_decided_in_this_method": true, "net_moment_μB_per_formula_unit": 0.0, "site_moments_μB": {"V1": [0.1, -0.1], "V2": [0.09, -0.09], "Co1": [0.88, -0.88], "Co2": [0.71, -0.71]}, "list_of_orders": [{"order": "the ground state's order (spins opposed in all of the Co2–Co2 pairs at 3.90 Å and all of the Co1–Co2 pairs at 4.94 Å)", "energy_meV_per_magnetic_atom": -4.1}, {"order": "spins opposed in half of the Co2–Co2 pairs at 3.90 Å and half of the Co1–Co2 pairs at 4.94 Å (0.6 μB on Co)", "energy_meV_per_magnetic_atom": -1.6}, {"order": "parallel spins (0.5 μB on only 1/5 of the Co)", "energy_meV_per_magnetic_atom": 0}]}, "ground_state": {"method": "r²SCAN", "program": "dft", "energy_above_hull_meV_per_atom": 27}, "notes_on_the_results": {"notes": ["By their coarse meshes of k-points, the list's energies can be several meV off.", "Spins are parallel out to 2.37 Å, and opposed in all of the Co2–Co2 pairs at 3.91 Å and in none at 4.09 Å. The spins form alternating (001) layers, 2.3 Å apart. DFT often gives a metal weak moments that the real one lacks, so this one's may not be real.", "This is the lowest state found from 15 collinear starts. The list's distances and energies, per Co, are from rougher runs with fewer k-points, on the structure relaxed from parallel spins. With the two compared states relaxed and with the full k-points, this state lies 6.5 meV per Co below parallel spins. The list leaves out further states, from +0.1 up."]}}